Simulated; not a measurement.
{"formula": "Tl3Se2F", "space_group": "C2/c", "property": "orbital make-up of the electronic states", "method": {"name": "r²SCAN+rVV10, with Löwdin's projections of the states", "program": "our DFT code", "known_error": "In our tests on 61 crystals, our DFT code and VASP agreed within 0.05 eV on a centre and 1 point on a share nine times in ten, but another choice of orbitals often changes a share by 10 to 60% of itself, and typically moves a centre by 0.1 eV, or by 0.3 for an early metal's d and 0.7 for a metal's p."}, "notes": ["Our DFT code projects the states on free atoms' orbitals, made orthogonal by Löwdin's method, and our own script averages over energy, so counts and shares are approximate.", "A shell's centre is the mean energy of the middle 80% of its filled states, over all its element's atoms, and its marks are the means around their 10% and 90% points. Its count includes its share of the bonds, so a formally empty shell has one too.", "What a shell has below the lowest energy that is counted, as in the 2s bands of N, O and F, is left out, so its count can be short.", "Energies are from the valence-band top, and states are counted down to −12 eV, or −17 for Tl 6s. A shell may have gaps between its marks, so its centre is a mean and needn't be a level. Weight in a distant band can pull a mark far out, and the centre too.", "The shares of the highest filled and the lowest empty state are means over any states that are degenerate with them. Those within 0.3 eV can differ, since a flatter band nearby can outweigh that state.", "The rest of the states lies in shells that aren't named, such as most elements' outer s, or in no orbital, as between the atoms.", "These states are calculated without spin–orbit coupling, which would split Se 4p and Tl 6p.", "The remaining notes are on the crystal's structure and ground state.", "Without spin–orbit coupling, a narrow gap in r²SCAN+rVV10 of a compound of Sb, Te, Hg or Tl can be too wide as well as too narrow."], "values": {"filled_shells": {"Tl 6s": {"electrons_per_atom": 1.6, "centre_eV": -4.66, "lower_mark_eV": -6.8, "upper_mark_eV": -1.2}, "Tl 6p": {"electrons_per_atom": 0.9, "centre_eV": -3.15, "lower_mark_eV": -7.4, "upper_mark_eV": -1.0}, "Se 4p": {"electrons_per_atom": 4.4, "centre_eV": -1.85, "lower_mark_eV": -5.2, "upper_mark_eV": -0.6}, "F 2p": {"electrons_per_atom": 5.6, "centre_eV": -4.25, "lower_mark_eV": -6.0, "upper_mark_eV": -2.5}}, "shares_within_0.3_eV_of_the_valence_band_top_percent": {"Se 4p": 72, "Tl 6s": 19, "Tl 6p": 5, "F 2p": 2, "the rest": 2}, "shares_within_0.3_eV_of_the_conduction_band_bottom_percent": {"Se 4p": 44, "Tl 6s": 33, "Tl 6p": 16, "F 2p": 3, "the rest": 5}, "shares_of_the_highest_filled_state_percent": {"Se 4p": 76, "Tl 6s": 17, "Tl 6p": 4, "F 2p": 1, "the rest": 2}, "shares_of_the_lowest_empty_state_percent": {"Se 4p": 39, "Tl 6s": 29, "Tl 6p": 21, "F 2p": 3, "the rest": 7}}, "structure": {"cell": {"a": 12.233, "b": 6.973, "c": 7.477, "beta": 106.07}, "sites": [["Tl", "4e", 0, 0.056, 0.25], ["Tl", "8f", 0.1436, 0.415, 0.0071], ["Se", "8f", 0.1439, 0.139, 0.597], ["F", "4e", 0, 0.4067, 0.25]], "relaxed_in": "r²SCAN+rVV10", "starting_structure": "a calculated one from the Alexandria database"}, "ground_state": {"method": "r²SCAN+rVV10", "program": "our DFT code", "energy_above_hull_meV_per_atom": 38, "magnetic_order": "none"}, "run_times": {"this_property": ["Our DFT code, r²SCAN+rVV10 single point with density of states (12 atoms, 100 k-points, 800-point k-mesh for the density of states): 66 s on 16 vCPUs (Intel Xeon)."]}}